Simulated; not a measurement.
{"material": "Fm-3m InTe(100) on I4/mmm TaNi₂(001)", "family": "joints between two conductors", "design": {"substrate": "TaNi2", "film": "InTe", "fit": 1}, "method": "One abrupt interface between two stoichiometric slabs in vacuum, at 0 K, with the film strained to the substrate. Indices are on the axes of each space group's standard setting. Each crystal was relaxed beforehand in r²SCAN+rVV10 in VASP. The learned potential PET-MAD ranked its faces and endings, and with D3 chose the arrangement, and but for magnetic metals and some other magnets set the film's thinning and inner displacements and each slab's far face, which DFT holds as they are. r²SCAN+rVV10 in our DFT code (PAW, 480 eV, dipole correction) relaxed up to 6 Å on each side of the interface, and the same atoms of each slab alone, for up to three pairs of endings. The values are those of the pair with the highest work of separation less the cost of its two cuts, which is the potential's less what the bare slabs gain in DFT.", "check_against_measurements": {"summary": "The works were compared with published values for 30 pairs. The 6 pairs of solid elements, whose values rest on estimated surface energies, were 0.27 J/m² off (root mean square), but the 24 of a metal on a carbide, nitride or boride, mostly measured as liquid drops and then raised by 28% (the median by which the solid metals' calculated surface energies exceed their liquids' measured surface tensions), were 1.3 J/m² too high on average, and their differences hardly beat predicting none (1.15 against 1.26 J/m²). The work functions of 41 faces, nearly all of elements, were 0.31 eV off, and 0.11 eV too low on average. Works between other compounds, and the distance, are unchecked. About a fifth of the library was added after this comparison: most of its magnets, ordered alloys and semimetals, every crystal of over 24 atoms, and those with Pr, Nd or a noble gas.", "properties": {"work of separation": {"bar": "missed, with an error in a change of 1.18 J/m², against a bar of 0.45 and 1.44 for predicting no change", "least_change_taken_as_resolved": "1.45 J/m²"}, "contact potential": {"bar": "missed, with an error in a change of 0.41 eV, against a bar of 0.30 and 0.82 for predicting no change", "least_change_taken_as_resolved": "0.45 eV"}}}, "warnings": ["Nothing tests how far the two crystals would react in time, or whether this interface could be grown. Other faces, endings or oxygen contents can give very different values."], "substrate": {"formula": "TaNi2", "space_group": "I4/mmm", "lattice_lengths_A": [3.135, 3.135, 7.807], "face": "(001)", "cells_in_the_ending": 1, "outer_planes_before_relaxing": "Ni, Ta at 1.3 Å, Ni at 2.6 Å", "on_the_relaxed_bare_face": "each element's outermost atom lies at a depth of 0.0 Å for Ni and 1.3 Å for Ta", "bare_work_function_eV": 5.19}, "film": {"formula": "InTe", "space_group": "Fm-3m", "lattice_lengths_A": [6.197, 6.197, 6.197], "face": "(100)", "cells_in_the_ending": 1, "outer_planes_before_relaxing": "InTe, InTe at 3.1 Å", "on_the_relaxed_bare_face": "each element's outermost atom lies at a depth of 0.0 Å for Te and 0.3 Å for In", "note": "The lattice lengths are the unstrained crystal's, and the bare levels the strained film's.", "bare_work_function_eV": 4.53}, "fit": "1 cell of InTe(100) on 2 of TaNi₂(001), with [01-1] along [1-10], in 19.7 Å² and 26 atoms; the film is strained by +1.2% and +1.2% in the plane and −0.5% along its normal", "values": {"work_of_separation_J_per_m2": 2.38, "shortest_distance_across_A": 2.59, "contact_potential_eV": -0.66}, "standard_errors": {}, "definitions": {"work_of_separation_J_per_m2": "The energy to part the interface into two relaxed slabs, with the film still strained.", "shortest_distance_across_A": "The shortest distance between an atom of the substrate and one of the film.", "contact_potential_eV": "The film's work function less the substrate's, on the bare faces that join."}, "search": ["the learned potential PET-MAD, with D3's dispersion, relaxed 32 placings, and has a work of separation of 2.52 J/m² for this one", "TaNi₂ ends, before relaxing and in one cell of its face, in Ni, Ta at 1.3 Å, Ni at 2.6 Å", "InTe ends, before relaxing and in one cell of its face, in InTe, InTe at 3.1 Å"], "other_endings": [], "bonding": "shortest distance across 2.59 Å (Te–Ni, the film's atom first); contacts within 1.17 times their covalent radii and 0.7 Å of both atoms' shortest: Te–Ni 20.4 per nm² at 2.59–3.04 Å, In–Ni 10.2 per nm² at 2.63 Å, Te–Ta 5.1 per nm² at 3.00 Å, In–Ta 5.1 per nm² at 3.31 Å", "structure": {"cell_A": [[3.135, 3.135, 0.0], [-3.135, 3.135, 0.0], [0.0, 0.0, 34.56]], "symbols": "Ni Ta Ni Ni Ta Ni Ni Ta Ni Ni Ta Ni Ni Ta Ni Ni Ta Ni In Te In Te In Te In Te", "substrate_atoms": 18, "positions_from_the_learned_potential_A": [[1.56, 1.57, 6.55], [3.13, 3.13, 7.78], [1.57, 1.57, 9.13], [3.13, 3.14, 10.39], [1.57, 1.57, 11.7], [-0.03, 6.21, 13.01], [1.49, 1.53, 14.31], [-0.03, 6.23, 15.56], [1.46, 1.49, 16.94], [1.56, 4.7, 6.55], [-0.0, 3.13, 7.78], [1.57, 4.7, 9.13], [-0.0, 3.14, 10.39], [1.57, 4.7, 11.7], [0.03, 3.19, 13.01], [-1.5, 1.61, 14.31], [0.02, 3.17, 15.54], [-1.44, 1.67, 16.95], [3.06, 3.11, 27.77], [-0.08, 3.11, 28.01], [-0.08, 3.11, 24.92], [3.06, 3.11, 24.74], [3.1, 3.1, 21.74], [-0.04, 3.09, 21.46], [0.01, 3.15, 18.61], [-0.06, 6.18, 18.49]], "relaxed_positions_A": [[1.56, 1.57, 6.55], [3.13, 3.13, 7.78], [1.57, 1.57, 9.13], [3.13, 3.14, 10.39], [1.57, 1.57, 11.7], [-0.0, 6.21, 13.04], [1.47, 1.6, 14.32], [-0.0, 6.25, 15.59], [1.36, 1.68, 16.93], [1.56, 4.7, 6.55], [-0.0, 3.13, 7.78], [1.57, 4.7, 9.13], [-0.0, 3.14, 10.39], [1.57, 4.7, 11.7], [-0.0, 3.21, 13.02], [-1.48, 1.6, 14.32], [-0.0, 3.23, 15.53], [-1.36, 1.68, 16.93], [3.1, 2.98, 27.96], [-0.04, 2.98, 28.2], [-0.04, 2.98, 25.1], [3.1, 2.98, 24.93], [3.08, 2.78, 21.89], [-0.05, 2.71, 21.75], [-0.01, 2.88, 18.83], [-0.01, 5.77, 18.55]], "largest_force_eV_per_A": 0.035}, "run_times": ["structure search with the learned potential PET-MAD and D3 (26 atoms): 83 s on 16 vCPUs (AMD EPYC).", "r²SCAN+rVV10 relaxation of a slab in our DFT code, 3 runs (8 to 26 atoms): 40 to 116 s each on 16 vCPUs (Intel Xeon).", "r²SCAN+rVV10 single point of a slab in our DFT code, 3 runs (8 to 26 atoms): 15 to 44 s each on 16 vCPUs (AMD EPYC, Intel Xeon)."]}